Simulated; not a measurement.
{"formula": "Ga8As7P", "space_group": "F-43m", "property": "vacancy", "of": {"defect": "As vacancy", "site": ["As", "4a", 0, 0, 0], "charge": 0}, "method": {"name": "r²SCAN supercell, relaxed in a fixed cell", "program": "dft", "known_error": "In 25 pure metals the vacancy's energy was 0.3 eV from the measured one on average and up to 1.1 eV off, and five vacancies other than O's in compounds with a gap were 0.2 to 1.1 eV too low; no alloy or metallic compound was checked, and of magnetic compounds only two oxides, whose O vacancies were 0.3 and 0.9 eV too high."}, "notes": ["It is in a supercell of 64 atoms that repeats every 11.3 Å.", "In the compound the chemical potential of As is at most its element's, and wherever it is lower, the vacancy costs less by as much.", "Only the neutral defect was calculated, though in a crystal with a gap a charged one may cost less.", "An element's sites are numbered in the order in which the structure lists them.", "The remaining notes are on the crystal's structure and ground state.", "The gap in r²SCAN is typically 20 to 30% too narrow, by our tests."], "structure": {"cell": {"a": 11.278}, "sites": [["Ga", "16e", 0.1251, 0.1251, 0.1251], ["Ga", "16e", 0.6227, 0.6227, 0.6227], ["As", "4a", 0, 0, 0], ["As", "24g", -0.0001, 0.25, 0.25], ["P", "4b", 0.5, 0.5, 0.5]], "relaxed_in": "r²SCAN", "starting_structure": "an ordered model of a disordered alloy, made by putting other elements into a structure from the Materials Project or the Crystallography Open Database and relaxing it with the learned potential PET-OMat"}, "values": {"formation_energy_with_its_atom_put_in_its_element_eV": 3.86, "the_same_with_no_atom_moved_eV": 4.21, "element_as": "black As (space group Cmce, not its usual form)", "change_of_net_moment_muB": 0.9}, "ground_state": {"method": "r²SCAN", "program": "dft", "energy_above_hull_meV_per_atom": 3, "magnetic_order": "none"}, "notes_on_the_results": {"notes": ["Of the sites that DFT relaxed, the cheapest is As1.", "Relaxing moves the nearest atoms: 4 Ga by 0.28 Å inwards on average. The distances that shorten by 0.4 Å or more, to under 3.6 Å, are 6 Ga–Ga from 3.99 to 3.54 Å.", "The crystal's gap in r²SCAN is 1.10 eV, and the vacancy leaves 1.0 electrons in it, about 0.6 eV above the valence band (from 0.5 to 1.2 eV in this cell), and 1.0 empty states in it, about 0.8 eV above the valence band (from 0.5 to 1.2 eV in this cell). Further empty levels lie down to about 0.2 eV under the conduction band.", "The final run's finer k-points raised the vacancy's energy by 0.30 eV, which is included. A learned potential (PET-OMat) gave DFT its first guesses. It also pushed the atoms around this vacancy to look for other minima, and the lowest that it reached in that way led DFT to the same energy as another starting structure. Also relaxed: As2, 0.04 eV higher (its largest move is Ga's 0.35 Å and its highest filled level lies about 0.6 eV above the valence band)."]}, "run_times": {"this_property": ["The learned potential PET-OMat, relaxations of a supercell with a vacancy (63 atoms, 2 defect positions): 32 s on 16 vCPUs (Intel Xeon).", "r²SCAN relaxation in a fixed cell, 7 runs (4 k-points): from 19 s (63 atoms, 5 steps) to 35 s (63 atoms, spin-polarised, 2 steps) on 16 vCPUs (AMD EPYC), summing to 3.2 min.", "r²SCAN single point, 8 runs (63 atoms): from 25 s (4 k-points, spin-polarised) to 67 s (3×3×3 k-mesh, spin-polarised) on 16 vCPUs (AMD EPYC), summing to 5.3 min.", "r²SCAN single point, 7 runs: from 7 s (16 atoms, 16 k-points) to 1.7 min (63 atoms, 4 k-points, spin-polarised) on 4 vCPUs (AMD EPYC), summing to 7.9 min.", "Together these used 2.9 vCPU-hours.", "Its runs, timed or not, include those on the perfect crystal, but not any shared ones behind its element's energy."]}}